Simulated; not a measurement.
{"formula": "NdOs4Sb12", "space_group": "Im-3", "property": "electric field gradients and quadrupole couplings", "method": {"name": "r²SCAN", "program": "our DFT code", "known_error": "These runs use's own PAW data, which differ from the ground state's."}, "notes": ["The gradients are for atoms at rest. Vzz is the tensor's principal value of largest size. A coupling is the size of eQVzz/h, for the isotope's tabulated quadrupole moment Q (Stone, IAEA, INDC(NDS)-0833, 2021).", "Spin–orbit coupling is left out, which can move the gradients at and beside Os and Sb. In our tests it moved some heavy elements' by next to nothing, and Bi's in Bi₂Se₃ by over half.", "We haven't compared a gradient at Os with measurement, so the known error doesn't cover it.", "In our tests on five metals of lanthanides with 4f in the core, each relaxed in both codes, our DFT code's and VASP's gradients at atoms other than the lanthanide and Pt differed by up to a quarter, and small ones and their asymmetries by more.", "Any hyperfine field from the 4f moments of Nd is left out.", "The remaining notes are on the crystal's structure and ground state.", "Nd is calculated as trivalent, with its 4f electrons held in the core, so their moment and levels are left out. Its PAW file is pslibrary's, regenerated with an added f projector that was set by agreement with VASP.", "The ground state's values with spin–orbit coupling are our DFT code's without it, plus the changes that VASP finds in r²SCAN, since our DFT code can't add it with our PAW files that hold 4f electrons in the core."], "caution": "Some of these results are doubtful; see the notes after them.", "structure": {"cell": {"a": 9.362}, "sites": [["Nd", "2a", 0, 0, 0], ["Os", "8c", 0.25, 0.25, 0.25], ["Sb", "24g", 0, 0.1565, 0.3396]], "relaxed_in": "r²SCAN", "starting_structure": "a calculated one from the Materials Project"}, "values": {"sites": {"Nd": {"Vzz_1e21_V_per_m2": 0.0}, "Os": {"Vzz_1e21_V_per_m2": 14.1, "asymmetry": 0.0, "Vzz_axis": "along ⟨111⟩", "isotope": "189Os", "quadrupole_coupling_size_MHz": 292, "highest_NQR_line_MHz": 146}, "Sb": {"Vzz_1e21_V_per_m2": -21.3, "asymmetry": 0.46, "isotope": "121Sb", "quadrupole_coupling_size_MHz": 279, "highest_NQR_line_MHz": 80.6}}}, "ground_state": {"method": "r²SCAN", "program": "our DFT code", "energy_above_hull_meV_per_atom": 0, "magnetic_order_without_4f_moments": "none"}, "notes_on_the_results": {"notes": ["Among the atoms of Os, Vzz lies along 4 different directions.", "By Löwdin's projections in our DFT code, Os's d orbitals hold 7.36 electrons, and dxy + dx²−y² − (dxz + dyz)/2 − dz² is +0.08, with z along the axis of Vzz. These counts move charge from anions to cations, so they compare only between sites with like neighbours, and to about 0.03 electron. A positive imbalance makes Vzz more positive, but uneven p orbitals, which aren't counted, often outweigh it.", "At Sb, a coarser mesh of k-points may change the gradient by up to a quarter, or by 0.04 × 10²¹ V/m² where it is small.", "The remaining notes are on the crystal's structure and ground state.", "The ground state's Fermi level lies about 0.6 eV below a gap of about 0.4 eV, with 1 hole between them for every 17 atoms."]}, "run_times": {"this_property": ["Our DFT code, r²SCAN single point with electric field gradients (17 atoms, 8×8×8 k-mesh): 48 s on 4 vCPUs (Intel Xeon).", "Our DFT code, r²SCAN single point with electric field gradients on a coarser k-mesh as a check (17 atoms, 6×6×6 k-mesh): 47 s on 4 vCPUs (Intel Xeon).", "Our DFT code, r²SCAN single point (17 atoms, 6×6×6 k-mesh): 36 s on 4 vCPUs (AMD EPYC).", "Together these used 8.7 vCPU-minutes."]}}